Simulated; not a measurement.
{"formula": "LiMn2Cr3O8", "space_group": "R3m", "property": "electric field gradients and quadrupole couplings", "method": {"name": "r²SCAN+U (U = 1.7 eV on Mn and 1 eV on Cr)", "program": "dft", "known_error": "In our tests on 74 crystals, none a known magnet or with a U, 83 quadrupole couplings lay typically 10% from the measured ones, but small ones can be far off, and in four salts with nearly degenerate d orbitals Fe's Mössbauer splittings were mostly 1.6 to 3 times too large."}, "notes": ["The gradients are for atoms at rest. Vzz is the tensor's principal value of largest size. A coupling is the size of eQVzz/h, for the isotope's tabulated quadrupole moment Q (Stone, IAEA, INDC(NDS)-0833, 2021). A site's number counts its element's sites in the structure's order.", "The gradients are those of the magnetic state, whose order, uneven filling of the orbitals or slight distortion can give a site a gradient or an asymmetry that the structure's symmetry forbids. Where it makes a site's atoms differ, the largest is given. An NQR line leaves out the hyperfine field of that order, which would split it.", "The remaining notes are on the crystal's structure and ground state.", "In our tests on oxides, the gap in r²SCAN with a U missed measured ones by 0.5 eV on average, and was about as often too wide as too narrow.", "r²SCAN+U can choose the wrong magnetic order, or give one to a crystal that really has none."], "values": {"sites": {"Li": {"Vzz_1e21_V_per_m2": -0.045, "asymmetry": 0.0, "isotope": "7Li", "quadrupole_coupling_size_MHz": 0.043, "highest_NQR_line_MHz": 0.022}, "Mn1": {"Vzz_1e21_V_per_m2": -0.5, "asymmetry": 0.0, "Vzz_axis": "along c (towards a neighbouring O)", "isotope": "55Mn", "quadrupole_coupling_size_MHz": 4.01, "highest_NQR_line_MHz": 1.2}, "Mn2": {"Vzz_1e21_V_per_m2": -2.28, "asymmetry": 0.0, "Vzz_axis": "along c", "isotope": "55Mn", "quadrupole_coupling_size_MHz": 18.2, "highest_NQR_line_MHz": 5.46}, "Cr": {"Vzz_1e21_V_per_m2": -3.16, "asymmetry": 0.57, "isotope": "53Cr", "quadrupole_coupling_size_MHz": 11.5, "highest_NQR_line_MHz": 6.04}, "O1": {"Vzz_1e21_V_per_m2": -0.4, "asymmetry": 0.0, "isotope": "17O", "quadrupole_coupling_size_MHz": 0.246, "highest_NQR_line_MHz": 0.074}, "O2": {"Vzz_1e21_V_per_m2": -2.6, "asymmetry": 0.0, "isotope": "17O", "quadrupole_coupling_size_MHz": 1.61, "highest_NQR_line_MHz": 0.483}, "O3": {"Vzz_1e21_V_per_m2": 4.84, "asymmetry": 0.51, "isotope": "17O", "quadrupole_coupling_size_MHz": 2.99, "highest_NQR_line_MHz": 0.859}, "O4": {"Vzz_1e21_V_per_m2": 3.26, "asymmetry": 0.12, "isotope": "17O", "quadrupole_coupling_size_MHz": 2.02, "highest_NQR_line_MHz": 0.604}}}, "structure": {"cell": {"a": 5.925, "c": 14.341}, "sites": [["Li", "3a", 0, 0, 0], ["Mn", "3a", 0, 0, 0.2558], ["Mn", "3a", 0, 0, 0.6314], ["Cr", "9b", 0.1684, 0.8316, 0.4628], ["O", "3a", 0, 0, 0.3944], ["O", "3a", 0, 0, 0.866], ["O", "9b", 0.1462, 0.8538, 0.7135], ["O", "9b", 0.1877, 0.8123, 0.2116]], "relaxed_in": "r²SCAN+U (U = 1.7 eV on Mn and 1 eV on Cr)", "starting_structure": "a calculated one from the Alexandria database"}, "ground_state": {"method": "r²SCAN+U", "program": "dft", "energy_above_hull_meV_per_atom": 7, "magnetic_order": "ferrimagnetic"}, "notes_on_the_results": {"notes": ["By Löwdin's projections, Mn1's d orbitals hold 5.24 electrons, and dxy + dx²−y² − (dxz + dyz)/2 − dz² is 0.00, with z along the axis of Vzz; Mn2's d orbitals hold 4.98 electrons, and dxy + dx²−y² − (dxz + dyz)/2 − dz² is −0.01, with z along the axis of Vzz. These counts move charge from anions to cations, so they compare only between sites with like neighbours, and to about 0.03 electron. A positive imbalance makes Vzz more positive, but uneven p orbitals, which aren't counted, often outweigh it."]}, "run_times": {"this_property": ["r²SCAN+U single point with electric field gradients (14 atoms, 7×7×7 k-mesh, spin-polarised): 2.6 min on 4 vCPUs (Intel Xeon).", "r²SCAN+U single point (14 atoms, 7×7×7 k-mesh, spin-polarised): 2.6 min on 4 vCPUs (Intel Xeon).", "Together these used 21 vCPU-minutes."]}}